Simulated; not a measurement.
{"formula": "Y2MoO6", "space_group": "C2/c", "property": "Seebeck coefficient against doping and temperature", "of": {"carriers": "electrons"}, "method": {"name": "Boltzmann equation at a constant relaxation time, on r²SCAN's bands with spin–orbit coupling", "program": "The DFT code and BoltzTraP2 26.3.1", "known_error": "In our only tests with gaps over 1 eV in r²SCAN, on three oxides and TiCoSb, whose gaps reach 2.2 eV, it fell short of all 14 measured coefficients, typically by a third. Our checks add no k-points between the lines that a note describes, so a value can occasionally be off by several times what they show, above all where many bands cross near an edge, as in a supercell."}, "notes": ["Each mass is that of one parabolic band with as many electrons and the same conductivity or Seebeck coefficient.", "The values without an axis are for grains of all orientations side by side. In so low a symmetry the axes are the conductivity's principal ones, which are found anew at each doping and temperature.", "While one sign of carrier conducts, the coefficient depends on how the relaxation time changes with energy, and not on its length. The second set of values has scattering in proportion to the density of states, which in doped crystals missed measurements by more, nearly always falling short, and sometimes had the wrong sign.", "Doping only moves the Fermi level in the static crystal's bands, which is crude at 10²¹ per cm³. Phonon drag and polarons are left out, and whether the crystal can be so doped or so heated isn't calculated.", "The remaining notes are on the crystal's structure and ground state.", "The gap in r²SCAN is typically 20 to 30% too narrow, by our tests."], "caution": "Some of these results are doubtful; see the notes after them.", "values": {"net_doping_per_cm3": [1e+18, 1e+19, 1e+20, 1e+21], "seebeck_coefficient_microvolt_per_K": {"300 K": [-775, -576, -378, -180], "600 K": [-816, -617, -419, -218], "900 K": [-835, -637, -438, -237]}, "seebeck_coefficient_with_scattering_by_density_of_states_microvolt_per_K": {"300 K": [null, null, null, null], "600 K": [-828, -630, -432, -237], "900 K": [-849, -651, -452, -252]}, "seebeck_coefficient_by_axis_microvolt_per_K": {"best conducting": {"300 K": [-788, -590, -391, -193], "600 K": [-823, -625, -426, -225], "900 K": [-838, -639, -441, -239]}, "second": {"300 K": [null, null, null, null], "600 K": [null, null, null, null], "900 K": [null, null, null, null]}, "third": {"300 K": [null, null, null, null], "600 K": [null, null, null, null], "900 K": [null, null, null, null]}}, "conductivity_over_relaxation_time_1e18_per_ohm_m_s": {"300 K": [0.0017, 0.017, 0.17, 1.5], "600 K": [0.0013, 0.013, 0.12, 1.2], "900 K": [0.001, 0.01, 0.1, 0.99]}, "conductivity_over_relaxation_time_by_axis_1e18_per_ohm_m_s": {"best conducting": {"300 K": [0.0037, 0.037, 0.37, 3.5], "600 K": [0.003, 0.03, 0.3, 2.9], "900 K": [0.0025, 0.025, 0.25, 2.5]}, "second": {"300 K": [null, null, null, null], "600 K": [null, null, null, null], "900 K": [null, null, null, null]}, "third": {"300 K": [null, null, null, null], "600 K": [null, null, null, null], "900 K": [null, null, null, null]}}, "fermi_level_above_the_conduction_band_bottom_eV": {"300 K": [-0.18, -0.12, -0.06, 0.01], "600 K": [-0.4, -0.29, -0.17, -0.04], "900 K": [-0.64, -0.46, -0.28, -0.09]}, "conductivity_mass_in_electron_masses": {"300 K": [17, 17, 17, 19], "600 K": [22, 22, 23, 24], "900 K": [27, 27, 27, 28]}, "seebeck_mass_in_electron_masses": {"300 K": [8.8, 8.8, 8.8, 8.1], "600 K": [6.1, 6.1, 6.0, 5.6], "900 K": [4.7, 4.7, 4.7, 4.4]}, "highest_power_factor_over_relaxation_time_1e10_W_per_m_K2_s": {"300 K": 5.0, "600 K": 5.6, "900 K": 5.6}, "doping_at_that_power_factor_per_cm3": {"300 K": 9e+20, "600 K": 1e+21, "900 K": 1e+21}, "seebeck_coefficient_at_that_power_factor_microvolt_per_K": {"300 K": -190, "600 K": -218, "900 K": -237}, "gap_of_these_bands_eV": 2.38}, "structure": {"cell": {"a": 16.382, "b": 11.033, "c": 5.353, "beta": 108.42}, "sites": [["Y", "4e", 0, 0.1076, 0.25], ["Y", "4e", 0, 0.6359, 0.25], ["Y", "8f", 0.1679, 0.1162, 0.8788], ["Mo", "8f", 0.1544, 0.3594, 0.4398], ["O", "8f", 0.0722, 0.2356, 0.5835], ["O", "8f", 0.08, 0.4683, 0.4872], ["O", "8f", 0.0917, 0.0187, 0.0784], ["O", "8f", 0.1061, 0.2799, 0.1339], ["O", "8f", 0.2279, 0.2963, 0.7411], ["O", "8f", 0.2354, 0.448, 0.3642]], "relaxed_in": "r²SCAN", "starting_structure": "a measured one from the Crystallography Open Database"}, "ground_state": {"method": "r²SCAN", "program": "dft", "energy_above_hull_meV_per_atom": 0, "magnetic_order": "none"}, "notes_on_the_results": {"notes": ["The electrons are so heavy that they may hop rather than move in bands, which the calculation assumes.", "The bands have a gap of 2.38 eV, against a gap of 2.39 eV without spin–orbit coupling.", "Within 0.3 eV of their bottom, the conduction bands have minima at the zone-boundary point k = (1, 0, 0) (one valley), at the zone-boundary point k = (0.5, 0.5, −0.5) (one valley, 0.01 eV higher), at the zone-boundary point k = (0, 0, 0.5) (one valley, 0.07 eV higher), at a point near k = (0.25, 0.63, −0.15) (2 valleys, 0.08 eV higher) and further off at other points. Here k is in the reciprocal axes of the conventional cell. Valleys with a barrier of under 15 meV between them count as one. Where two bands cross, the interpolation can make the crossing look like a valley.", "The sums count the calculated bands' states within 1.2 eV of the band edges, with BoltzTraP2's limit on the Fermi function's argument (fd._FD_XMAX) set to 60. For the second set, our script finds the mean squared velocity at each energy in bins of 0.005 meV, on up to eight randomly shifted k-meshes.", "BoltzTraP2 interpolated the bands from 1,096 k-points that symmetry leaves distinct, and misses further points near the edges by about 3 meV. The crystal's lattice planes lie up to 9.0 Å apart, so each k-point near a band edge was put on a line of 16 across the zone, at right angles to those planes. As a check, the sums were repeated with lines of half as many, with other random shifts. That changes the given tables of Seebeck coefficients and conductivities by 4% or less, with a coefficient's size taken as at least 86 μV/K and at most 500. Any that it changes by over 5%, or doesn't give, is null, as is an axis's coefficient wherever its conductivity is. So is any mass or power factor that rests on one, or itself changes by over 10%, or whose best doping isn't settled.", "The highest power factor is sought among the dopings of 10¹⁷ to 10²¹ per cm³ that give the coefficient the carriers' own sign, and leave the Fermi level within 0.5 eV of the gap. At 600 and 900 K it is still rising at one of those limits."]}, "run_times": {"this_property": ["r²SCAN+SOC single point with band energies, 10 runs (36 atoms, 24 k-points): from 48 s (bands at 33 k-points) to 3.8 min (bands at 127 k-points) on 16 vCPUs, summing to 27 min.", "BoltzTraP2, band interpolation and Boltzmann transport, 2 runs (36 atoms, 21 bands): 18 s (536 irreducible k-points) and 24 s (1,096 irreducible k-points) on 4 vCPUs (AMD EPYC).", "BoltzTraP2, band interpolation and search for valleys (36 atoms, 21 bands, 86 irreducible k-points): 2 s on 4 vCPUs (Intel Xeon).", "Together these used 7.2 vCPU-hours."]}}